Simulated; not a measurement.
{"formula": "FePdTeO6", "space_group": "P4_2nm", "property": "surface energy and band edges", "of": {"face": "(1 1 0)", "terminations": ["half a plane of O, with 2 O at 0.16 Å beneath it as cut", "half a plane of O, with 3 O at 0.62 Å beneath it as cut"]}, "method": {"name": "r²SCAN on a slab", "program": "dft", "known_error": "Magnets with a gap are untested, and on ten faces of other crystals ionisation energies were on average 0.8 eV too low in r²SCAN and 0.4 eV off in HSE06, and up to 1.7 and 1.1 too low."}, "notes": ["The slab was started in the crystal's magnetic order, and no other was tried at the face.", "The band edges are the crystal's own, and leave out the face's states in the gap, which either side may hold.", "The moments are sizes, for each element's outermost atoms, however deep those lie. Each is within a sphere whose radius is about 0.4 of its atom's shortest bond, so a change in that bond at the face changes the value by that alone.", "The cut leaves half of one plane on each side, and a face that ends in a whole plane can have very different values.", "The slab's two sides differ, so its energy and stress are their means, and any pair of numbers is in the order of the terminations.", "The slab's atoms weren't shaken in DFT, so any distortion that orders the orbitals at the face may have been missed. In our tests with a U on six faces whose ions have a choice of orbitals, shaking lowered two surface energies, by 12 and 23%.", "The slab is bare and stoichiometric. A learned potential (PET-OMat) chose its cut and starting positions, from which r²SCAN relaxed it, with its middle held. A reconstruction may have been missed.", "The values leave out spin–orbit coupling.", "The remaining notes are on the crystal's structure and ground state.", "r²SCAN can choose the wrong magnetic order, or give one to a crystal that really has none."], "caution": "Some of these results are doubtful; see the notes after them.", "structure": {"cell": {"a": 4.655, "c": 9.251}, "sites": [["Fe", "2a", 0, 0, 0], ["Pd", "2a", 0, 0, 0.3308], ["Te", "2a", 0, 0, 0.6652], ["O", "4c", 0.1864, 0.1864, 0.827], ["O", "4c", 0.1948, 0.1948, 0.5069], ["O", "4c", 0.2038, 0.2038, 0.1578]], "relaxed_in": "r²SCAN", "starting_structure": "a calculated one from the Alexandria database", "slab": {"atoms": 216, "thickness_A": 19.7, "surface_cell": {"a": 9.25, "b": 13.17, "gamma": 91.0}}}, "values": {"mean_surface_energy_J_per_m2": 0.81, "ionisation_energy_eV": [6.59, 7.49], "electron_affinity_eV": [6.16, 7.05], "empty_surface_states_below_conduction_bottom_eV": 0.19, "mean_tensile_surface_stress_averaged_over_directions_N_per_m": 2.1, "outer_atoms_move_out_from_slab_middle_A": [{"O": -0.28}, {"O": 0.04}], "moment_within_spheres_of_topmost_atoms_μB": [{"Fe": 3.66, "Pd": {"least": 0.01, "greatest": 0.47}}, {"Fe": {"least": 3.39, "greatest": 3.73}, "Pd": {"least": 0.01, "greatest": 0.46}}], "their_moment_within_spheres_in_the_crystal_μB": [{"Fe": 3.8, "Pd": 0.48}, {"Fe": 3.8, "Pd": 0.48}]}, "ground_state": {"method": "r²SCAN", "program": "dft", "energy_above_hull_meV_per_atom": 19, "magnetic_order": "antiferromagnetic", "kind_of_order_is_decided_in_this_method": false}, "notes_on_the_results": {"notes": ["HSE06 wasn't run on this slab, and so gives no band edges, but it gives the crystal a gap of 1.71 eV.", "The cut breaks 4.1 Fe–O (1.94 to 2.05 Å), 4.1 Pd–O (2.06 to 2.17 Å) and 2.5 Te–O (1.93 to 1.97 Å) bonds per nm², for the two new faces together.", "In r²SCAN+U (U = 2.5 eV on Fe) the crystal has a gap of 0.19 eV. Here it's relaxed and cut without the U, which our slabs keep only for closed shells, or for magnets with a clear gap. The slab's d or f electrons may still have settled in other orbitals than the crystal's, which isn't checked directly.", "Another cut of this face, which the learned potential puts about as low or lower, wasn't calculated to the end or failed a check.", "The remaining notes are on the crystal's structure and ground state.", "In its magnetic order, a distortion strains the crystal by up to 1.3% and shifts atoms by up to 0.09 Å, which is averaged out in the structure that is given.", "Without a U, the gap in r²SCAN of a compound with moments on an open d shell can be several times too narrow."]}, "run_times": {"this_property": ["The learned potential PET-OMat, first guess at the structure, which DFT may not use (36 atoms): 10 s on 4 vCPUs (Intel Xeon).", "The learned potential PET-OMat, screening and relaxations of candidate slabs, 5 runs: from 9 s (at most 96 atoms) to 9.7 min (at most 200 atoms, 8 faces) on 16 vCPUs, summing to 18 min.", "r²SCAN single point, 21 runs (spin-polarised): from 32 s (36 atoms, 112 k-points) to 9.6 min (216 atoms, 12 k-points, cell with vacuum) on 16 vCPUs, summing to 79 min.", "r²SCAN single point, 5 runs (216 atoms, spin-polarised, cell with vacuum): from 16 min (12 k-points) to 68 min (30 k-points) on 32 vCPUs (Intel Xeon), summing to 2.9 h.", "r²SCAN relaxation in a fixed cell, 12 runs (spin-polarised, cell with vacuum): from 3.2 min (108 atoms, 9 k-points, 6 steps) to 15 min (216 atoms, 6 k-points, 9 steps) on 16 vCPUs, summing to 94 min.", "r²SCAN relaxation in a fixed cell, 2 runs (216 atoms, 12 k-points, spin-polarised, cell with vacuum): 13 min (6 steps) and 41 min (12 steps) on 32 vCPUs.", "r²SCAN single point with band energies, 2 runs (216 atoms, 30 k-points, bands at 14 k-points, spin-polarised, cell with vacuum): 18 to 62 min each on 32 vCPUs.", "r²SCAN single point with band energies, 6 runs (spin-polarised): from 16 s (36 atoms, 48 k-points, bands at 1 k-point) to 23 min (180 atoms, 12 k-points, bands at 12 k-points, cell with vacuum) on 16 vCPUs, summing to 61 min.", "HSE06 single point with band energies (36 atoms, 20 k-points, bands at 4 k-points, spin-polarised): 79 s on 16 vCPUs (AMD EPYC).", "HSE06 single point, 4 runs (spin-polarised, cell with vacuum): from 7.8 min (72 atoms, 8 k-points) to 18 min (108 atoms, 4 k-points) on 16 vCPUs, summing to 50 min.", "Together these used 246 vCPU-hours.", "These runs were for 6 cuts of its faces together."]}}